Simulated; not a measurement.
{"formula": "K5Pb2F13", "space_group": "C2/m", "property": "band gap", "method": {"name": "HSE06, without phonons or spin–orbit coupling, but for the values that name the coupling", "program": "dft"}, "notes": ["The change that spin–orbit coupling makes to the gap is from HSE06 made self-consistent with it.", "Coordinates of k are in the reciprocal axes of the conventional cell."], "values": {"band_gap_eV": 4.95, "gap_type": "indirect, but nearly direct", "valence_top_at": "zone-boundary point k = (1, 0, −0.5)", "conduction_bottom_at": "Γ", "least_direct_gap_eV": 4.96, "least_direct_gap_at": "Γ", "band_gap_with_spin_orbit_eV": 4.98, "least_direct_gap_with_spin_orbit_eV": 4.99}, "structure": {"cell": {"a": 12.596, "b": 6.111, "c": 9.145, "beta": 96.8}, "sites": [["K", "2a", 0, 0, 0], ["K", "4i", 0.1527, 0, 0.4291], ["K", "4i", 0.2802, 0, 0.8458], ["Pb", "4i", 0.4255, 0, 0.2629], ["F", "2d", 0, 0.5, 0.5], ["F", "8j", 0.0515, 0.2767, 0.2499], ["F", "8j", 0.1347, 0.2898, 0.9148], ["F", "8j", 0.1762, 0.2797, 0.6415]], "relaxed_in": "r²SCAN", "starting_structure": "a guess, made by putting other elements into another crystal's structure, and relaxing or resizing it with learned potentials"}, "ground_state": {"method": "r²SCAN", "program": "dft", "energy_above_hull_meV_per_atom": 1, "band_gap_eV": 3.53, "band_gap_with_spin_orbit_eV": 3.55, "magnetic_order": "none"}, "notes_on_the_results": {"on_the_method": {"known_error": "In our tests on ten ionic halides to which it gave 4 to 6 eV, HSE06 was 1.1 to 2.6 eV narrower than the measured band gap."}}, "run_times": {"this_property": ["HSE06 single point with band energies, 2 runs (20 atoms): 15 s (15 k-points, bands at 1 k-point) and 23 s (18 k-points, bands at 4 k-points) on 16 vCPUs (Intel Xeon).", "HSE06+SOC single point with band energies (20 atoms, 15 k-points, bands at 1 k-point): 32 s on 32 vCPUs (AMD EPYC).", "Together these used 27 vCPU-minutes."]}}